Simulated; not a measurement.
{"formula": "CrSi", "space_group": "P2_13", "property": "a calculation that gave no result", "of": "relaxed structure and ground state", "method": {"name": "r²SCAN-L", "program": "VASP 6.6.1", "in_general": "The crystal is relaxed with density functional theory in VASP, a plane-wave PAW code, using r²SCAN-L, a meta-GGA functional that takes the density's Laplacian in place of the orbitals' kinetic energy, with spin. DFT starts from a learned potential's guess (PET-MAD or PET-OMat) where that lies near the starting structure, and from the starting structure too where the guess goes far. A few collinear magnetic orders are tried wherever a moment survives, and the relaxation keeps the starting symmetry unless such an order lowers it. All this is at 0 K, for perfectly ordered crystals, without zero-point energy, spin–orbit coupling, a Hubbard U or long-range dispersion forces. VASP gives the energies, forces and stresses, and our own optimiser moves the atoms and the cell, with the stress corrected for the finite cutoff. With moments it converges badly in VASP at these settings. In our tests on 16 small magnets a tenth of its runs failed, and only four crystals had a result after four or more hours on 16 CPUs. Four elements that it doesn't take here converged in it to energies that seem too low by over 0.1 eV per atom, and a compound could do the same."}, "notes": ["Its times may leave out other runs that it had begun."], "structure": {"relaxed_in": null, "starting_structure": "a measured one from the Crystallography Open Database", "before_relaxation": {"space_group": "P2_13", "cell": {"a": 4.62}, "sites": [["Cr", "4a", 0.114, 0.114, 0.114], ["Si", "4a", 0.404, 0.404, 0.404]]}}, "notes_on_the_results": {"notes": ["The electrons settled in another state when the bands were calculated."]}, "run_times": {"this_calculation": ["VASP, r²SCAN-L single point, 9 runs (8 atoms): from 66 s (250 k-points, light settings) to 19 min (432 k-points, spin-polarised) on 4 vCPUs (AMD EPYC), summing to 58 min.", "VASP, r²SCAN-L single point, 13 runs (spin-polarised): from 3.4 min (8 atoms, 250 k-points, light settings) to 49 min (16 atoms, 216 k-points) on 16 vCPUs, summing to 4.3 h.", "The learned potential PET-OMat, finite-difference Hessian to precondition DFT's relaxation, 6 runs: from 7 s (8 atoms) to 12 s (16 atoms) on 4 vCPUs, summing to 62 s.", "VASP, r²SCAN-L relaxation (8 atoms, 250 k-points, 3 steps): 3.5 min on 4 vCPUs (AMD EPYC).", "VASP, r²SCAN-L relaxation, 2 runs (8 atoms, spin-polarised): 20 min (432 k-points, 3 steps) and 41 min (250 k-points, 4 steps) on 16 vCPUs.", "VASP, r²SCAN-L single point, with its SCF unconverged (16 atoms, 128 k-points, spin-polarised, light settings): 89 min on 16 vCPUs (AMD EPYC).", "VASP, r²SCAN-L single point, with its SCF unconverged, 2 runs (8 atoms, 432 k-points, spin-polarised): 58 to 78 min each on 4 vCPUs (AMD EPYC).", "VASP, check of an input that wasn't run, unfinished, 3 runs: 2 s each on 16 vCPUs (AMD EPYC), summing to 6 s.", "VASP, check of an input that wasn't run, unfinished, 2 runs: 2 s each on 32 vCPUs (AMD EPYC).", "VASP, check of an input that wasn't run, unfinished: 2 s on 4 vCPUs (AMD EPYC).", "VASP, r²SCAN-L relaxation, with its SCF unconverged, 4 runs (16 atoms, spin-polarised): from 2.2 h to 2.9 h (both of those: 100 k-points) on 32 vCPUs (AMD EPYC), summing to 9.8 h.", "VASP, r²SCAN-L relaxation, with its SCF unconverged, 3 runs (8 atoms, spin-polarised): from 19 min (250 k-points) to 46 min (432 k-points) on 16 vCPUs, summing to 84 min.", "VASP, r²SCAN-L single point with band energies, 3 runs (8 atoms, 432 k-points, bands at 69 k-points, spin-polarised): 8.7 to 20 min each on 16 vCPUs (AMD EPYC), summing to 38 min.", "Together these used 469 vCPU-hours."]}}